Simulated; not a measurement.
{"material": "amorphous Si₅₈Al₃₃Sr₉ oxynitride with 27% N", "nominal_atomic_percent": {"Al": 13.01, "N": 16.36, "O": 44.23, "Si": 22.86, "Sr": 3.55}, "how_its_cells_were_made": "The learned potential PET-MAD-S 1.6 cooled 6 melts of about 102 atoms (starting temperature 3800 to 4400 K) at 84 to 97 K/ps, with its pressure corrected to DFT's, to 45% of their starting temperature, and then to 300 K in a few ps. VASP, in r²SCAN+rVV10 without spin, then relaxed each glass's atoms and volume at 0 K. Springs kept the hot anions from pairing. So fast a quench leaves more disorder than a real glass has, and the composition may really crystallise or unmix.", "cells": 6, "density": {"method": "The volume that VASP's r²SCAN+rVV10 gave after the learned potential's quench.", "known_error": "It was 4% from the measured density (root mean square) in 45 oxide glasses and dense films.", "g_per_cm3": 2.98}, "thermal_conductivity": {"method": "Calculated by the harmonic theory of Allen and Feldman, in r²SCAN+rVV10 without spin, by our plane-wave PAW DFT code. That relaxed each cell's atoms again at its volume, to 0.003 eV/Å, and found its force constants by perturbation theory, at 500 eV and Γ. They were interpolated to 4×4×4 wavevectors, with the long-ranged forces of the Born charges. A mode's diffusivity sums its couplings to the others by the heat flux, and we gave that sum's delta function a Gaussian's standard deviation of 1.4 to 1.6 meV, which is four spacings of the lower half of the modes. The modes have Bose–Einstein statistics, and the structure is frozen at every temperature. Anharmonicity, the long free paths of sound waves, any electrons' heat and a film's interfaces are left out.", "known_error": "It usually reads low, and it failed its check on films. For about 55 bulk oxide glasses at room temperature, it gave a median 0.8 of the measured value, and 0.65 to 1.1 for eight in ten. About a quarter of those were measured as diffusivities, which we multiplied by our own heat capacities. For 19 oxide and nitride films the median was 0.8 too, but that range was 0.5 to 1.6, and it predicted the changes between one laboratory's films no better than assuming none. In–Zn and In–Ga–Zn oxides read 0.45 to 0.75, and no oxide of Hf or Zr could be checked. Other temperatures are nearly unchecked, and the cold values can be much lower still, as Si₃N₄'s was at 100 K.", "numerical_tests": "In tests on three to fourteen oxide cells each, other k-points, a higher cutoff or HSE06 moved the value at 300 K by under 2%. Twice the atoms moved Al₂O₃'s by 2%, and SiO₂'s by −1 ± 8%. VASP's force constants, with our own sum, agreed within 3% in two cells.", "cautions": ["Some of these results are doubtful; see the notes after them."], "at_300_k_w_per_m_k": 1.03, "its_standard_error_over_the_cells": 0.03, "by_cell_at_300_k_w_per_m_k": {"1": 1.02, "2": 1.02, "3": 1.05, "4": 1.0, "5": 0.943, "6": 1.16}, "thermal_diffusivity_at_300_k_mm2_per_s": 0.507, "by_temperature_w_per_m_k": {"100 K": 0.445, "150 K": 0.666, "200 K": 0.827, "250 K": 0.945, "300 K": 1.03, "400 K": 1.15, "500 K": 1.22, "600 K": 1.27}, "notes_on_the_results": {"cautions": ["In cells 2 and 3, some interpolated modes away from Γ are imaginary, and are left out."]}}, "minimum_thermal_conductivity": {"method": "Cahill and Pohl's formula, for comparison, with the speeds of sound from Voigt's averages of VASP's r²SCAN+rVV10 elastic constants. For those a learned potential proposed how the ions follow a strain.", "known_error": "For about 75 oxides and nitrides, the value at 300 K was a median 1.0 times the measured one, and 0.7 to 1.6 for eight in ten. Such cells' Young's moduli average about a fifth under the measured ones, so the speeds are probably a tenth low.", "longitudinal_and_transverse_speeds_km_per_s": [6.99, 3.99], "at_300_k_w_per_m_k": 1.3, "at_high_temperature_w_per_m_k": 1.6}, "thermodynamics": {"method": "Our harmonic sums over the same r²SCAN+rVV10 modes of our DFT code, at constant volume.", "known_error": "They weren't checked against measurements. They leave out anharmonicity, expansion, the glass transition and the configurational entropy.", "heat_capacity_j_per_g_k": {"100 K": 0.226, "150 K": 0.369, "200 K": 0.493, "250 K": 0.598, "300 K": 0.684, "400 K": 0.812, "500 K": 0.895, "600 K": 0.951}, "vibrational_entropy_at_300_k_j_per_k_and_mole_of_atoms": 13.8, "zero_point_energy_mev_per_atom": 98.4}, "vibrations": {"method": "Our sums over the same harmonic r²SCAN+rVV10 modes and Allen–Feldman diffusivities of our DFT code, with the cells pooled. A participation ratio is 1 where all atoms share a mode's energy equally.", "known_error": "They weren't checked against measurements. In four cells of various glasses, VASP's wavenumbers agreed within about 5 cm⁻¹ (root mean square). So small a cell describes the lowest band poorly, and overstates a localised mode's participation ratio.", "columns": ["per cent of the modes", "their mean diffusivity in mm²/s", "per cent of the conductivity at 300 K", "their mean participation ratio at Γ", "per cent of the infrared intensity at Γ, by the Born charges of every cell"], "by_wavenumber_per_cm": {"0 to 100": [4.3, 0.847, 11.7, 0.14, 0.4], "100 to 200": [11.7, 0.664, 24.0, 0.4, 1.3], "200 to 300": [13.2, 0.607, 22.8, 0.46, 2.2], "300 to 400": [13.1, 0.538, 18.1, 0.48, 5.6], "400 to 500": [11.2, 0.404, 10.1, 0.45, 8.1], "500 to 600": [8.1, 0.34, 5.1, 0.39, 6.7], "600 to 700": [7.4, 0.282, 3.2, 0.3, 7.0], "700 to 800": [7.3, 0.202, 1.8, 0.25, 11.3], "800 to 900": [6.5, 0.178, 1.1, 0.19, 18.1], "900 to 1000": [6.3, 0.184, 0.8, 0.16, 18.4], "1000 to 1100": [6.7, 0.226, 0.8, 0.16, 13.5], "1100 to 1200": [3.5, 0.207, 0.3, 0.09, 6.5], "1200 to 1300": [0.4, 0.102, 0.0, 0.03, 0.8]}}, "dielectric_response": {"method": "Perturbation theory in r²SCAN+rVV10 by our DFT code, on a shifted 2×2×2 mesh, with the ions' part from the harmonic modes at Γ. One soft mode can dominate that part in a cell, so these are medians over every cell.", "known_error": "These weren't themselves checked against measurements. In 356 oxide cells both constants were a median 2% above those of a method in VASP, whose static constant erred by about 25% against measured oxides. That one was 1.6 to 1.8 times too high for five of nine films with much La or Zr, and only 0.4 to 0.6 of the four highest measured constants, those of Nb₂O₅, SrTa₂O₆, LaLuO₃ and a bismuth borate.", "electronic_dielectric_constant": 2.91, "static_dielectric_constant": 7.9, "mean_born_charges_e": {"Al": 2.71, "N": -2.14, "O": -1.82, "Si": 3.12, "Sr": 2.52}}, "run_times": ["r²SCAN+rVV10 relaxation, perturbation theory with a field and Allen–Feldman sums in our DFT code, 6 runs (99 to 104 atoms): 367 to 435 s each on 16 vCPUs (AMD EPYC)."]}